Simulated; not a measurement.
{"property": "adsorption energy beyond DFT", "adsorbate": "Mo(CO)6", "adsorbate_name": "hexacarbonylmolybdenum", "adsorbate_formula": "C6MoO6", "surface": "Mo(110), with half a layer of O in threefold hollows (2×1)", "series": ["Adsorption of compounds of Mo on Mo(110), with half a layer of O in threefold hollows (2×1), changing the ligands", "Adsorption of Mo(CO)6 on metals with adsorbed O, changing the metal, with its usual cover of O", "Adsorption of Mo(CO)6 on the metals, nitrides and oxides that meet in selective deposition, changing the surface"], "definition": "The energy of the slab with one adsorbate, less those of the relaxed clean slab and the free adsorbate, so that a negative one means binding. It has no zero-point, thermal or spin–orbit term.", "slab": "The slab was cut from the bulk crystal, with 4 atomic layers. The lowest 2 are held at the bulk's places. Its cell has 64 Mo and 8 O, and one adsorbate on one side, which is 0.89 per nm².", "structures": "A value beyond DFT is from single points on r²SCAN+rVV10's lattice and structures, and not at its own minimum. The structure with the adsorbate is the lowest found in which it stays whole, from poses that learned potentials proposed. 1 of its C is bonded to 3 Mo of the surface; 2 of its O are each bonded to 2 Mo of the surface.", "methods": {"RPA": "Exact exchange and the RPA's correlation on PBEsol's orbitals, with PAW, cutoffs of 570 eV for the orbitals and 200 eV for the response, and the DFT code's own corrections for that cutoff and for the mesh. It takes the whole slab, without spin, in a cell 26 Å high, with a shifted 2×2 mesh, and the free adsorbate in a box. The slab has Fermi–Dirac smearing of 0.1 eV.", "the functionals": "Plane-wave PAW DFT, with a dipole correction and Gaussian smearing of 0.2 eV, extrapolated to none. r²SCAN+rVV10 relaxed the slabs at a cutoff of 570 eV with a Γ-centred 3×3 mesh. rev-vdW-DF2 and vdW-DF2 each relaxed the lowest structure and its references again, with no search of its own (so a looser form may be lower in it) and with the slab scaled to its own lattice, at 510 eV (570 for vdW-DF2). The free adsorbate is in a box, at Γ with 0.01 eV of smearing, relaxed from a conformer that the learned potential OrbMol chose. The DFT code's cutoffs are the middle of a smooth edge, and its single points have its search for lower electronic states. The slab's runs have no spin, and that with the adsorbate was tested for a magnetic state."}, "known_errors": {"beyond DFT": "This sort of face and adsorbate is unchecked against measurements. Against 16 measured energies of NH₃ and small organic molecules on Cu, Ag, Au and Pt, RPA erred by 0.12 eV (18%) on average, and missed our marks for changes between like cases; r²SCAN+rVV10 erred by 0.22 eV (31%) in the same cases. In tests of convergence alone, a finer mesh or a higher response cutoff moved the RPA by 0.01 eV (1%) on average.", "the functionals": "This sort of face wasn't checked against measurements. On others r²SCAN+rVV10 mostly bound small adsorbates too strongly, with mean errors of 23% for atoms, radicals and CO on bare metals, 31% for other molecules there and 41% on bare conducting compounds. Against the RPA on its own structures, on Cu, Ru, Mo and TiN, r²SCAN+rVV10 bound molecules more strongly by 0.42 eV on average (44%, in 38 cases), and atoms and radicals by 0.45 eV (12%, in 17). rev-vdW-DF2 did so by 21% and 13%. In 70 random cases, two searches that were at least as thorough as this one differed by over 0.05 eV in five (by up to 1.2 eV, or about 50%), and in a sixth only one of them found a minimum with the molecule whole. So a lower structure is missed in a few per cent or more. In 25 cases, 1.3 to 2 times the area moved the energy by 0.02 eV on average (1%), and 0.19 at most. On ten metallic faces two more held layers moved CO's and O's energies by 0.06 eV on average (2%), and by 0.13 at most."}, "notes": ["The pattern of O is borrowed from W(110).", "In r²SCAN+rVV10 the search also met a lower product of a reaction, so the whole adsorbate is at best metastable."], "adsorption_energy_eV": {"RPA": -0.32, "r²SCAN+rVV10": -0.94, "rev-vdW-DF2": -0.55, "vdW-DF2": 0.26}, "agreement": "The methods disagree on the sign, which isn't negative in vdW-DF2.", "structure": {"about": "In Å, from the slab's nearest atom, with z along the outward normal.", "cell_ang": [[10.891, 0.0, 0.0], [-3.63, 10.268, 0.0], [0.0, 0.0, 29.0]], "adsorbate": ["Mo -0.70 0.14 3.25", "C -1.16 0.86 5.06", "O -1.46 1.27 6.09", "C 1.08 1.19 3.46", "O 1.99 1.81 3.74", "C -1.51 1.71 2.41", "O -2.01 2.70 1.98", "C 0.33 -1.43 4.21", "O 0.92 -2.24 4.74", "C -2.52 -0.80 3.48", "O -3.53 -1.22 3.81", "C -0.28 -1.31 1.52", "O -0.28 -2.58 1.72"], "nearest_atoms_of_the_slab": ["Mo 0.00 0.00 0.00", "Mo 1.01 -2.64 -0.06", "Mo -1.61 -2.63 -0.04", "Mo -0.87 2.58 -0.14", "O 1.62 0.90 1.00", "Mo -3.48 2.48 -0.11", "O -2.20 -4.35 0.98", "O -3.14 -1.74 1.00", "O 2.50 -1.73 1.06", "O 0.61 3.42 1.00", "O -4.03 0.83 1.00", "Mo -2.64 -0.09 -0.15", "O -4.91 3.41 0.99", "Mo -0.76 -5.25 -0.13", "Mo -1.76 5.17 -0.18", "Mo 2.89 -0.12 -0.14", "O -0.33 5.96 1.01", "Mo -0.76 -1.34 -2.32"]}, "run_times": ["the RPA on PBEsol's orbitals, in the DFT code, 2 runs (72 to 85 atoms): 264 to 272 s each on one H200.", "the RPA on PBEsol's orbitals, for the free adsorbate, in the DFT code (13 atoms): 70 s on one H200."]}